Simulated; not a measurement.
{"fragment": "RuO(OH)", "formula": "RuHO2", "face": "CsCl-type RuSi(110)", "about": "Part of a network of reactions for the thermal atomic layer deposition of RuSi on itself. The slab was cut from the crystal at rev-vdW-DF2's lattice (a = 2.931 Å), and is 6.3 Å thick, with its lowest 50% of atoms held and Ru and Si outermost. In rev-vdW-DF2 it had the lowest surface energy of 8 endings of 5 low-index faces that aren't polar, each in its smallest cell, at chemical potentials midway between those of the film's equilibria with its two neighbouring solids. In rev-vdW-DF2's tests of this slab with Cl, CO and an adatom, a finer k-mesh than the energies' moved an energy of adsorption by up to 0.03 eV (1.5%), a wider cell (where the site was the same) by 0.02 eV (1.1%), and more held layers by 0.04 eV (2.2%), where the percentages are of those energies' mean size. The film is taken to be this form of the crystal, though it may grow in another, or be amorphous.", "method": "Plane-wave PAW DFT. rev-vdW-DF2 made the structures and vibrations, from starts that learned potentials proposed, and r²SCAN+rVV10, optB88-vdW and RPBE are single points on those structures. optB88-vdW is close kin to rev-vdW-DF2, so their agreement shows little, and RPBE has no dispersion, so it binds large fragments too weakly. A star marks what is adsorbed. Each fragment is alone in its cell on a clean face, where a film that grows is crowded and rough. Energies are electronic, with no zero-point energy unless they say so. The slab is Ru32Si32, with its lowest 32 atoms held, in a cell of 0.97 nm² by 22.5 Å, with a dipole correction. Its k-mesh is 2×2 shifted for structures and 3×3 for energies, which are extrapolated from a Gaussian smearing of 0.2 eV. Each energy had a search for lower electronic states. rev-vdW-DF2's also tested for a magnet, and the other methods have spin only where it found one. Free molecules and solids were relaxed in rev-vdW-DF2 too, in cells and meshes of their own, and each method has one cutoff for them and the slab. Atoms count as bonded within 1.22 times the sum of their covalent radii plus 0.1 Å, and hollows of different stacking aren't told apart. Wavenumbers are with the slab held still, so by the reduced mass the stretch of a bond to one of its atoms is too low, by up to about half where that atom is much the lighter.", "search": "The learned potential PET-MAD relaxed 112 starts, which were made by docking it at random sites. It then tried 64 changes to the lowest. Another learned potential relaxed 144 more starts. DFT relaxed 4 of the proposed structures.", "known_errors": ["Against 9 binding energies of H, O and small molecules on Ru, Rh and Ir, derived from measurements, the mean absolute error was 0.33 eV (29% of the mean size) in rev-vdW-DF2, 0.49 (43%) in r²SCAN+rVV10, 0.33 (29%) in optB88-vdW and 0.29 (25%) in RPBE. In rev-vdW-DF2, all of them were too strong. RPBE's error is mostly that of NH₃ and two alkanes, which it binds too weakly or not at all. In rev-vdW-DF2, 7 differences between them of over 0.2 eV (0.61 on average) were 25% off, and 100% had the right sign. So rev-vdW-DF2 missed our pass mark (0.2 eV and 25%, with differences under 50% off and 85% right in sign). Trends between faces are barely tested. No measured case had a halogen, a precursor or a large ligand, or was on Mo or a compound.", "In all 26 whole reactions that were checked against tabulated enthalpies (of metal halides, carbonyls and RuO₄), all four methods put the way from the gaseous precursor to the film too far uphill, by a mean 1.6 to 1.9 eV a molecule (47% to 57% of the mean size). Their spread doesn't show this error, and how it's shared among the steps is unknown.", "A random 75 early fragments were searched again, about three times as hard and from another seed. In rev-vdW-DF2 that found a state over 0.1 eV lower (3% of a mean formation energy) in 6 of them, by at most 0.8 eV. The larger ones among them had had about 50 to 65 starts on PET-MAD, where later ones have 112."], "first_starts_that_became_something_else_on_PET-MAD": {"RuO* + OH*": 4, "Ru(OH)* + O*": 2, "Ru* + OH* + O*": 1}, "formation_energy_eV": {"reaction": "Ru(solid) + 2 H2O(g) → RuO(OH)* + 1.5 H2(g)", "rev-vdW-DF2": 1.16, "r²SCAN+rVV10": 1.01, "optB88-vdW": 0.98, "RPBE": 1.7, "range": "0.72 eV, 59% of their mean size (0.18 eV without RPBE)", "signs": "agree"}, "in_rev-vdW-DF2": {"bonded": "Ru to 2 Ru and 2 Si; O to 1 Ru (×2)", "bonds_to_the_slab_Å": {"Ru1–Si(s)": [2.33, 2.34], "Ru1–Ru(s)": [2.72, 2.75], "O2–Ru(s)": [2.19], "O4–Ru(s)": [2.02]}, "own_bonds_Å": {"Ru1–O2": 2.02, "O2–H3": 0.98, "Ru1–O4": 1.82}, "bader_charge_e": -1.05, "bader_charges_e": {"Ru1": 0.22, "O2": -1.03, "H3": 0.55, "O4": -0.78}, "work_function_eV": {"clean": 5.14, "with_it": 5.06}, "d_band_centre_of_the_bonded_atoms_when_clean_eV": -1.33, "moment_of_the_cell_μB": 0.82, "largest_move_of_a_slab_atom_Å": 0.23, "wavenumbers_cm-1": "122 132 134 148 200 275 373 505 685 706 768 3611", "poses_and_their_eV_above_it_on_the_structures_mesh": [["Ru to 2 Ru and 2 Si; O to 1 Si (×2)", -0.02], ["Ru to 2 Ru and 2 Si; O to 1 Ru (×2)", 0.0], ["Ru to 2 Ru and 2 Si; O to 1 Ru; O to 1 Si", 0.1]], "structure_Å": "Ru1 0.00 0.00 1.62; O2 1.59 -1.14 2.14; H3 1.32 -2.02 2.45; O4 -1.41 1.10 1.95; Si(s) 1.00 1.34 -0.02; Si(s) -0.95 -1.39 0.00; Ru(s) -1.75 1.26 -0.04; Ru(s) 1.79 -1.26 -0.04"}, "run_times": ["a search for a fragment's poses with the learned potential PET-MAD (68 atoms): 511 s on 16 vCPUs (AMD EPYC).", "relaxations with a learned potential, and not DFT (68 atoms): 18 s on one shared H100.", "rev-vdW-DF2 relaxation of a slab, 5 runs (64 to 68 atoms): 22 to 191 s each on 16 vCPUs (AMD EPYC).", "rev-vdW-DF2 single point on a slab, with a search for lower electronic states, 4 runs (64 to 68 atoms): 13 to 317 s each on 16 vCPUs (AMD EPYC).", "r²SCAN+rVV10 single point on a slab, with a search for lower electronic states, 2 runs (64 to 68 atoms): 57 to 291 s each on 16 vCPUs (AMD EPYC).", "optB88-vdW single point on a slab, with a search for lower electronic states, 2 runs (64 to 68 atoms): 25 to 213 s each on 16 vCPUs (AMD EPYC).", "RPBE single point on a slab, with a search for lower electronic states, 2 runs (64 to 68 atoms): 15 to 163 s each on 16 vCPUs (AMD EPYC).", "rev-vdW-DF2 force constants of an adsorbate by finite differences in the DFT code (68 atoms): 454 s on 16 vCPUs (AMD EPYC)."]}